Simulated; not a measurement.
{"material": "A free film of antipolar orthorhombic (Pbca) Hf0.5Zr0.5O2 with (001) faces, 6 layers of cations thick, at its crystal's own lattice, bare, doped with 1 × (1 Ti for Hf) in the cell", "series": ["A free film of Hf0.5Zr0.5O2, 6 layers of cations thick, with 4 in each, at its crystal's own lattice, doped with 1 × (1 Ti for Hf) in the cell. What changes is the phase and its face.", "A free film of a compound in the phase antipolar orthorhombic (Pbca) with (001) faces, 6 layers of cations thick, at its crystal's own lattice, bare, doped with 1 × (1 Ti for the host's cation) in the cell. What changes is the compound.", "A free film of antipolar orthorhombic (Pbca) Hf0.5Zr0.5O2 with (001) faces, 6 layers of cations thick, at its crystal's own lattice, bare, doped with 1 × (a dopant's neutral group) in the cell. What changes is the dopant."], "method": "Plane-wave PAW DFT in VASP 6.6.1, with static nuclei and a 600 eV cutoff, on a neutral periodic film of Zr12Hf11TiO48 with 14 Å of vacuum and a dipole correction. It was cut from the crystal's r²SCAN+rVV10 structure (indexed on a cell of 10.024, 5.238 and 5.063 Å at 90.0°, 90.0° and 90.0°), with a face of 5.238 × 10.024 Å at 90.0°. Hf and Zr fill alternate planes, which cross the film. Energies are on a 2×1 k-mesh that is shifted off Γ. Levels are on a 2×2 one with Γ, which can miss a band's edge, and so are HSE06's energies, as differences from r²SCAN+rVV10's. One-shot HSE06 is HSE06's energy and levels on r²SCAN+rVV10's orbitals, without self-consistency. There is no vibrational energy, substrate or electrode. The cell has 24 cation sites, 4 in each layer, so the dopants aren't dilute. At each depth the learned potential PET-MAD, with an electrostatic term of ours, searched their sites and surroundings, from the undoped film's r²SCAN+rVV10 structure. Both faces are grooved, as each outer plane has only half of its cations, in ridges. The layers here are equal groups of cations in order of height, so the top one is the ridge and half of the plane under it, and the second has the rest of that plane and half of the next. The middle has that one's other half, so a dopant there can lie as near a face as one in the second layer. Depths count from halfway up the ridge. The dopants stay in the named layers of cations, or for an anion beside them, and anything that only balances their charge may lie about a layer further. The middle is only 2 layers under a face's, so it isn't the bulk. It is both central layers, which dopants may share, so the sign of the vacuum's step there can depend on which the search took. A dopant may also take a Zr's place, and that Zr then takes a nearby Hf's in its layer. r²SCAN+rVV10 relaxed the lowest few, with every atom free and steps from PET-MAD, and the other functionals' values are single points on the lowest that keeps the phase, or failing that the lowest. For the solution energy the undoped film takes up 1 cation of rutile TiO2 and gives off 1 cation of monoclinic HfO2. By our own mark, a doped film keeps its phase if the bonds of the half of its cations that lie furthest from the dopants are, as vectors, within 0.16 Å of the undoped film's on average.", "known_errors": ["r²SCAN+rVV10's segregation energies, against 4 estimated from annealed surfaces (Y in ZrO2 and Al2O3, Ca in MgO and Mg in Al2O3): 143% off on average (our mark is 50%), and 3 are too large in size; 4 of 4 have the right sign. This missed our marks. Their trends across dopants, and the solution energies, are unchecked.", "The crystals' ionisation energies in HSE06, one-shot or self-consistent, against 9 from photoemission on oxides and GaN: 7% off on average (our mark is 10%), and 3 are too large in size; the changes between them are 71% off (mark 50%), and 24 of 27 go the right way. This missed our marks.", "A search with twice the effort, from another seed, found a lower form, by over 0.05 eV a cell, in 3 of 35 of the dopants' depths that keep their phase. The largest gain was 1.05 eV a cell, or 70% of their mean solution energy.", "In PBEsol, Quantum ESPRESSO's energies for each area differ from VASP's by 1.1% on average, in 82 of our bare films.", "On average over the 306 of our bare Hf0.5Zr0.5O2 films that had both, one-shot HSE06 differs from self-consistent HSE06 by 0.2% in the energy for each area, +0.05 eV (+0.6%) in the ionisation energy and +0.13 eV (+2.4%) in the gap.", "A dopant's own empty level may be further off. One-shot gaps are wider than self-consistent ones by 10% in TiO2, 32% in CeO2, and within 5% of them in our other compounds that had both.", "A doped film often has several nearly tied forms, and which is lowest can change the vacuum's step by 1 eV, or as much as its whole size."], "doubts": ["Some of these results are doubtful; see the notes after them."], "thickness_at_the_crystal's_density_nm": 1.52, "segregation_energy_eV_per_Ti": {"about": "The film's energy with the dopants there, over that with them in its middle.", "in the top layer": {"r²SCAN+rVV10": -1.116, "r²SCAN": -1.034, "PBEsol": -0.942, "LDA": -1.073, "one-shot HSE06": -1.036, "methods_agree_on_the_sign": "yes"}, "in the second layer": {"r²SCAN+rVV10": -0.324, "r²SCAN": -0.28, "PBEsol": -0.223, "LDA": -0.285, "one-shot HSE06": -0.393, "methods_agree_on_the_sign": "yes"}}, "about_the_edges": "Against the vacuum beside each face. The film's own edges are its last filled and first empty levels, wherever in the film they lie.", "the_undoped_film's_own_edges_eV": {"r²SCAN+rVV10": {"top": {"ionisation_energy": 7.1, "electron_affinity": 3.23}, "bottom": {"ionisation_energy": 7.1, "electron_affinity": 3.23}, "gap": 3.87}, "one-shot HSE06": {"top": {"ionisation_energy": 7.85, "electron_affinity": 2.8}, "bottom": {"ionisation_energy": 7.85, "electron_affinity": 2.8}, "gap": 5.05}}, "about_the_sites": "Coordinations are Hoppe's effective ones, with their weighted bond lengths, and charges are Bader's.", "with_the_dopants": {"in the top layer": {"search": "PET-MAD relaxed 176 starts, of which 0 left the phase, and r²SCAN+rVV10 relaxed 3. Of PET-MAD's starts, 2 came from the forms that like dopants or hosts take. The others ended +0.01 and +0.05 eV from this one.", "r²SCAN+rVV10_change_in_the_bonds_far_from_them_A": 0.01, "that_change_in_each_layer_from_the_top_A": [0.31, 0.16, 0.03, 0.02, 0.01, 0.0], "solution_energy_eV_per_Ti": {"r²SCAN+rVV10": -0.739, "r²SCAN": -0.66, "PBEsol": -0.614, "LDA": -0.681, "one-shot HSE06": -0.593, "methods_agree_on_the_sign": "yes"}, "change_from_the_undoped_film_in_the_top's_vacuum_over_the_bottom's_eV": {"r²SCAN+rVV10": -1.36, "r²SCAN": -1.36, "PBEsol": -1.25, "LDA": -1.25}, "the_film's_own_edges_eV": {"r²SCAN+rVV10": {"top": {"ionisation_energy": 5.74, "electron_affinity": 2.53}, "bottom": {"ionisation_energy": 7.1, "electron_affinity": 3.89}, "gap": 3.21}, "one-shot HSE06": {"top": {"ionisation_energy": 6.49, "electron_affinity": 1.69}, "bottom": {"ionisation_energy": 7.85, "electron_affinity": 3.06}, "gap": 4.79}}, "r²SCAN+rVV10_sites": [{"what": "Ti", "depth_under_the_top_layer_A": -0.93, "coordination": 4.6, "bond_A": 1.888, "bader_charge_e": 2.26}]}, "in the second layer": {"search": "PET-MAD relaxed 175 starts, of which 0 left the phase, and r²SCAN+rVV10 relaxed 4. Of PET-MAD's starts, 1 came from the forms that like dopants or hosts take. DFT was given 1 of its starts since a like film or a separate search had ended in that form. The others ended +0.25, +0.28 and +0.37 eV from this one.", "r²SCAN+rVV10_change_in_the_bonds_far_from_them_A": 0.02, "that_change_in_each_layer_from_the_top_A": [0.6, 0.34, 0.08, 0.04, 0.01, 0.01], "solution_energy_eV_per_Ti": {"r²SCAN+rVV10": 0.054, "r²SCAN": 0.094, "PBEsol": 0.105, "LDA": 0.106, "one-shot HSE06": 0.05, "methods_agree_on_the_sign": "yes"}, "change_from_the_undoped_film_in_the_top's_vacuum_over_the_bottom's_eV": {"r²SCAN+rVV10": -0.94, "r²SCAN": -0.94, "PBEsol": -0.87, "LDA": -0.87}, "the_film's_own_edges_eV": {"r²SCAN+rVV10": {"top": {"ionisation_energy": 6.15, "electron_affinity": 3.1}, "bottom": {"ionisation_energy": 7.1, "electron_affinity": 4.05}, "gap": 3.05}, "one-shot HSE06": {"top": {"ionisation_energy": 6.9, "electron_affinity": 2.19}, "bottom": {"ionisation_energy": 7.85, "electron_affinity": 3.14}, "gap": 4.72}}, "r²SCAN+rVV10_sites": [{"what": "Ti", "depth_under_the_top_layer_A": 1.37, "coordination": 5.2, "bond_A": 1.921, "bader_charge_e": 2.29}]}, "in the middle": {"search": "PET-MAD relaxed 179 starts, of which 0 left the phase, and r²SCAN+rVV10 relaxed 3. Of PET-MAD's starts, 5 came from the forms that like dopants or hosts take. The others ended +0.00 and +0.10 eV from this one.", "r²SCAN+rVV10_change_in_the_bonds_far_from_them_A": 0.01, "that_change_in_each_layer_from_the_top_A": [0.0, 0.01, 0.02, 0.06, 0.05, 0.04], "solution_energy_eV_per_Ti": {"r²SCAN+rVV10": 0.378, "r²SCAN": 0.374, "PBEsol": 0.328, "LDA": 0.392, "one-shot HSE06": 0.443, "methods_agree_on_the_sign": "yes"}, "change_from_the_undoped_film_in_the_top's_vacuum_over_the_bottom's_eV": {"r²SCAN+rVV10": 0.14, "r²SCAN": 0.14, "PBEsol": 0.13, "LDA": 0.13}, "the_film's_own_edges_eV": {"r²SCAN+rVV10": {"top": {"ionisation_energy": 7.1, "electron_affinity": 4.31}, "bottom": {"ionisation_energy": 6.96, "electron_affinity": 4.17}, "gap": 2.79}, "one-shot HSE06": {"top": {"ionisation_energy": 7.85, "electron_affinity": 3.39}, "bottom": {"ionisation_energy": 7.71, "electron_affinity": 3.25}, "gap": 4.46}}, "r²SCAN+rVV10_sites": [{"what": "Ti", "depth_under_the_top_layer_A": 8.59, "coordination": 5.7, "bond_A": 2.014, "bader_charge_e": 2.33}]}}, "r²SCAN+rVV10_structure_with_the_dopants_in_the_top_layer": {"cell_A": [[5.238, 0.0, 0.0], [0.0, 10.024, 0.0], [0.0, 0.0, 30.0]], "fractional_positions": {"O": "0.3668 0.7247 0.7666; 0.8561 0.8148 0.7579; 0.2619 0.9822 0.7183; 0.7474 0.5232 0.7176; 0.2362 0.4797 0.7172; 0.7286 0.0290 0.7166; 0.1239 0.7134 0.6854; 0.6108 0.7902 0.6836; 0.6237 0.2920 0.6581; 0.1247 0.2084 0.6577; 0.2647 0.9771 0.6326; 0.7665 0.5238 0.6322; 0.2424 0.4749 0.6317; 0.7460 0.0254 0.6316; 0.3905 0.6985 0.6069; 0.8922 0.7960 0.6058; 0.8850 0.2894 0.5719; 0.3820 0.2060 0.5712; 0.2459 0.9765 0.5484; 0.7464 0.5220 0.5483; 0.2690 0.4750 0.5477; 0.7683 0.0238 0.5476; 0.1288 0.7051 0.5247; 0.6255 0.7901 0.5240; 0.6287 0.2882 0.4876; 0.1331 0.2067 0.4860; 0.7687 0.5225 0.4644; 0.2686 0.9755 0.4642; 0.2458 0.4762 0.4636; 0.7458 0.0223 0.4633; 0.3810 0.7059 0.4413; 0.8835 0.7890 0.4404; 0.8861 0.2911 0.4029; 0.3851 0.2023 0.4011; 0.7415 0.5237 0.3808; 0.2416 0.9731 0.3803; 0.2677 0.4755 0.3796; 0.7685 0.0213 0.3790; 0.1174 0.7048 0.3555; 0.6148 0.7887 0.3543; 0.1986 0.2422 0.3159; 0.6989 0.2515 0.3158; 0.7128 0.5126 0.2960; 0.2113 0.9864 0.2957; 0.2344 0.4968 0.2929; 0.7305 0.0006 0.2925; 0.7949 0.2900 0.2337; 0.2903 0.2029 0.2334", "Zr": "0.0298 0.6426 0.7453; 0.9718 0.9065 0.6783; 0.9723 0.3907 0.6741; 0.5416 0.3816 0.5903; 0.5430 0.8752 0.5897; 0.9743 0.3834 0.5065; 0.9723 0.8830 0.5054; 0.5419 0.3741 0.4228; 0.5399 0.8806 0.4212; 0.9664 0.8866 0.3373; 0.9687 0.4097 0.3342; 0.4784 0.3433 0.2645", "Ti": "0.5279 0.8621 0.7389", "Hf": "0.4701 0.5973 0.6741; 0.4740 0.1094 0.6730; 0.0411 0.1125 0.5908; 0.0412 0.6192 0.5885; 0.4731 0.1100 0.5070; 0.4727 0.6113 0.5048; 0.0428 0.1174 0.4227; 0.0403 0.6132 0.4211; 0.4666 0.6064 0.3381; 0.4689 0.0881 0.3350; 0.9787 0.1498 0.2673"}}, "notes_on_the_results": {"doubts": ["PET-MAD hasn't shown that the film with the dopants in the second layer returns to its phase with the host's own atoms put back, so its values may include a lasting rearrangement of the host."]}, "run_times": ["a crystal's r²SCAN+rVV10 relaxation in VASP, with steps from PET-MAD, 2 runs (12 to 24 atoms): 473 to 538 s each on 16 vCPUs (AMD EPYC).", "a search of the faces with the learned potential PET-MAD, 6 runs (72 atoms): 213 to 472 s each on 16 vCPUs (AMD EPYC, Intel Xeon).", "a film's r²SCAN+rVV10 relaxation in VASP, with steps from PET-MAD, 16 runs (72 atoms): 590 to 3,987 s each on 16 vCPUs (AMD EPYC, Intel Xeon).", "relaxations with the learned potential PET-MAD, 4 runs (72 atoms): 51 to 101 s each on 8 vCPUs (AMD EPYC, Intel Xeon).", "a search of the dopants' sites with the learned potential PET-MAD, 6 runs (72 atoms): 90 to 168 s each on 32 vCPUs (AMD EPYC, Intel Xeon).", "a search of the dopants' sites with the learned potential PET-MAD, 3 runs (72 atoms): 77 to 124 s each on 8 vCPUs (Intel Xeon).", "a film's single points in VASP, in r²SCAN+rVV10, r²SCAN, PBEsol and the LDA, with Bader's charges by critic2, 4 runs (72 atoms): 1,581 to 2,585 s each on 16 vCPUs (AMD EPYC, Intel Xeon).", "a film's one-shot HSE06 single point in VASP, after one in r²SCAN+rVV10, 4 runs (72 atoms): 1,142 to 2,150 s each on 32 vCPUs (AMD EPYC, Intel Xeon).", "a crystal's single points in VASP, in r²SCAN+rVV10, r²SCAN, PBEsol and the LDA, with Bader's charges by critic2, 2 runs (6 to 24 atoms): 170 to 455 s each on 8 vCPUs (AMD EPYC).", "a crystal's one-shot HSE06 single point in VASP, after one in r²SCAN+rVV10 (24 atoms): 337 s on 16 vCPUs (AMD EPYC).", "a crystal's r²SCAN+rVV10 relaxation in VASP, with steps from PET-MAD (6 atoms): 218 s on 8 vCPUs (AMD EPYC).", "a crystal's one-shot HSE06 single point in VASP, after one in r²SCAN+rVV10, 2 runs (6 to 12 atoms): 135 to 206 s each on 8 vCPUs (AMD EPYC).", "a crystal's single points in VASP, in r²SCAN+rVV10, r²SCAN, PBEsol and the LDA, with Bader's charges by critic2 (12 atoms): 176 s on 16 vCPUs (AMD EPYC)."]}